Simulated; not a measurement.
{"property": "adsorption energy", "adsorbate": "N", "adsorbate_name": "nitrogen atom", "adsorbate_formula": "N", "surface": "bare monoclinic HfO₂(001)", "series": ["Adsorption of single atoms on bare monoclinic HfO₂(001), changing the element", "Adsorption of NHx on bare monoclinic HfO₂(001), changing the number of H", "Adsorption of N on bare HfO₂, changing its form and face", "Adsorption of N on monoclinic HfO₂(001), changing how the surface is ended"], "definition": "The energy of the slab with one adsorbate, less those of the relaxed clean slab and the free adsorbate, so that a negative one means binding. It has no zero-point, thermal or spin–orbit term.", "method": "Plane-wave PAW DFT, with a dipole correction and Gaussian smearing of 0.01 eV, extrapolated to none. r²SCAN+rVV10 relaxed the slabs at a cutoff of 570 eV with the Γ point. rev-vdW-DF2, RPBE-D3, HSE06-D3 and ωB97M-V are self-consistent single points on those structures, at 510 eV (570 for ωB97M-V). D3 is the dftd3 library's, with zero damping for RPBE and Becke–Johnson damping for HSE06. The free adsorbate is in a box, at Γ. The DFT code's cutoffs are the middle of a smooth edge, and its single points have its search for lower electronic states. Its runs with the adsorbate are spin-polarised, with the total moment held.", "slab": "The slab was cut from the bulk crystal, with 4 trilayers, of which the lowest is held. Its back is bare and relaxed. Its cell has 64 O and 32 Hf, and one adsorbate on one side, which is 0.95 per nm².", "search": "The learned potential PET-MAD with D3 proposed poses from 64 starts and 8 further moves. DFT took a few steps in 20 trials, starting with 1 or 3 unpaired electrons, and went on to relax 3. The search didn't look for reactions with the surface or for sites beneath it, which may lie lower. Starts were put in contact, so a barrier may lie between the gas and a structure here.", "known_errors": "Against 25 measured energies of small molecules on bare MgO, TiO₂ and ZnO, r²SCAN+rVV10 passed our check. It missed them by 0.12 eV on average (20% of their mean), always binding too strongly, and changes between like cases by 0.08 eV (23%). The other methods' errors in the energies were 9% in rev-vdW-DF2, 17% in RPBE-D3, 24% in HSE06-D3 and 19% in ωB97M-V. None of those adsorbates was a radical or a reactive fragment, so this case counts as unchecked. In 76 adsorptions of molecules on silicon and, less often, its oxide and nitride, mostly weak ones, the mean differences from our values corrected to CCSD(T) were 8% (0.05 eV) for r²SCAN+rVV10, 10% for rev-vdW-DF2, 12% for ωB97M-V, 15% for RPBE-D3 and 17% for HSE06-D3. In 70 random cases, two searches that were at least as thorough as this one differed by over 0.05 eV in five (by up to 1.2 eV, or about 50%), and in a sixth only one of them found a minimum with the molecule whole. So a lower structure is missed in a few per cent or more. In 25 cases, 1.3 to 2 times the area moved the energy by 0.02 eV on average (1%), and 0.19 at most. In 27 cases on nine crystalline faces, a slab half as thick again moved it by 0.01 eV on average (1%) and 0.08 at most, but on rutile TiO₂(110) the thickness moved it by up to 0.3 eV (12%).", "notes": ["The energies here count from a higher, metastable form."], "adsorption_energy_eV": {"r²SCAN+rVV10": -2.54, "rev-vdW-DF2": -2.75, "RPBE-D3": -2.47, "HSE06-D3": -2.59, "ωB97M-V": -2.42}, "the_same_from_half_of_N2_eV": {"r²SCAN+rVV10": 2.25, "rev-vdW-DF2": 2.4, "RPBE-D3": 2.59, "HSE06-D3": 2.31, "ωB97M-V": 2.59}, "in_r²SCAN+rVV10": {"geometry": {"about": "A bond here is a distance within 0.4 Å of the sum of two covalent radii, or 0.3 Å with H.", "binding": "It is bonded to 2 Hf and 1 O of the surface. Within the slab 1 Hf–O bond opened and 1 Hf–O bond formed.", "bonds_to_the_surface": {"adsorbate N to surface Hf (which had bonds to 6 O)": {"ang": [2.23], "bond_index_ICOBI": [0.52]}, "adsorbate N to surface Hf (which had bonds to 5 O)": {"ang": [2.33], "bond_index_ICOBI": [0.51]}, "adsorbate N to surface O (which had bonds to 2 Hf)": {"ang": [1.37], "bond_index_ICOBI": [1.25]}}, "height_of_its_lowest_N_over_the_outermost_O_ang": -0.13, "largest_move_in_the_slab_but_for_H_ang": {"O": 1.54}, "shortest_distance_to_its_periodic_images_ang": 10.18}, "parts_of_the_energy_eV": {"straining_the_slab": 1.35, "joining_the_two_in_those_shapes": -3.89}, "rVV10's_term_within_the_whole_eV": -0.13, "bader_charges_e": {"net_on_the_adsorbate's_atoms": -0.54, "at_its_closest_bonds_before_and_after": {"surface Hf (which had bonds to 6 O)": [2.67, 2.65], "surface Hf (which had bonds to 5 O)": [2.65, 2.61], "surface O (which had bonds to 2 Hf)": [-1.32, -0.8]}}, "shift_of_the_vacuum_level_on_adsorption_eV": 0.02, "moments_muB": {"free_adsorbate": 3.0, "clean_slab": 0.0, "slab_with_the_adsorbate": 1.0, "of_which_on_the_adsorbate_by_hirshfeld": 0.65, "largest_on_an_atom_of_the_slab": {"O": 0.24}}, "vibrations": {"about": "Harmonic and unscaled. The slab is fixed but for atoms bonded to the adsorbate (unless 6.5 or more times as heavy as their partner), so some modes are partly the slab's. The zero-point change is with all of it fixed. The adsorbed list has only modes with over 12% of their kinetic energy on the adsorbate. Modes against the surface are rough, and those under 100 cm⁻¹ aren't listed.", "adsorbed_per_cm": [1071], "change_of_zero_point_energy_on_adsorption_eV": 0.09}, "other_relaxed_structures": [{"binding": "It is bonded to 2 Hf and 1 O of the surface. Within the slab 1 Hf–O bond opened.", "closest_bonds": ["adsorbate N to surface Hf (which had bonds to 6 O), 2.17 Å", "adsorbate N to surface Hf (which had bonds to 5 O), 2.35 Å"], "energy_from_the_same_zero_eV": -2.39}, {"binding": "It is bonded to 1 Hf and 1 O of the surface. Within the slab 2 Hf–O bonds opened and 1 Hf–O bond formed.", "closest_bonds": ["adsorbate N to surface Hf (which had bonds to 5 O), 2.01 Å", "adsorbate N to surface O (which had bonds to 2 Hf), 1.29 Å"], "energy_from_the_same_zero_eV": -2.19}], "structure": {"about": "In Å, from the slab's nearest atom, with z along the outward normal.", "cell_ang": [[10.179, 0.0, 0.0], [0.0, 10.368, 0.0], [0.0, 0.0, 27.0]], "adsorbate": ["N -1.34 -0.19 -0.23"], "nearest_atoms_of_the_slab": ["O 0.00 0.00 0.00", "Hf -0.08 -1.75 -1.19", "Hf -3.11 1.17 -0.91", "O -1.07 -0.75 -2.95", "O -1.80 2.41 -1.64", "O -1.76 -2.82 -1.65", "O -3.85 -0.43 -1.91", "O 1.37 -0.52 -2.20", "Hf 1.87 1.08 -0.86", "O 0.85 2.62 -0.02", "O 0.92 -3.07 -0.03"]}}, "orbital_levels_from_the_vacuum_eV": {"about": "A thin slab's edges differ from a thick crystal's, and may be those of either face. An empty level within 1.2 eV of the vacuum is left out.", "r²SCAN+rVV10": {"clean_slab_over_the_whole_zone": {"highest_filled": -7.39, "lowest_empty": -3.16}, "free_adsorbate": {"highest_filled": -8.85, "lowest_empty": -3.11}, "with_the_adsorbate_on_the_mesh": {"highest_filled": -6.46, "lowest_empty": -4.36, "shares_of_those_on_the_adsorbate": [0.46, 0.56]}}, "HSE06": {"clean_slab_over_the_whole_zone": {"highest_filled": -8.09, "lowest_empty": -2.76}, "free_adsorbate": {"highest_filled": -9.79, "lowest_empty": -2.74}, "with_the_adsorbate_on_the_mesh": {"highest_filled": -7.12, "lowest_empty": -3.84, "shares_of_those_on_the_adsorbate": [0.47, 0.55]}}}, "runs_below": "They are those on the slab with its adsorbate, and any that ran out of memory. The references' had like inputs, and are left out with their warnings. The first steps were stopped after six on purpose, which the DFT code can call a failure.", "run_times": ["search for poses with the learned potential PET-MAD-S 1.6.0 and D3 (97 atoms): 340 s on 16 vCPUs (AMD EPYC).", "r²SCAN+rVV10 first steps from several poses in the DFT code, 5 runs (97 atoms): 630 to 1,201 s each on 8 vCPUs (AMD EPYC, Intel Xeon).", "r²SCAN+rVV10 relaxation (97 atoms): 174 s on 8 vCPUs (AMD EPYC).", "r²SCAN+rVV10 forces at displaced structures, for vibrations, in the DFT code (97 atoms): 801 s on 8 vCPUs (AMD EPYC).", "r²SCAN+rVV10 single point, 3 runs (97 atoms): 211 to 219 s each on 8 vCPUs (AMD EPYC).", "rev-vdW-DF2 and RPBE single points (97 atoms): 131 s on 8 vCPUs (AMD EPYC).", "HSE06 single point (97 atoms): 23 s on one H200.", "ωB97M-V single point (97 atoms): 67 s on one H200."]}